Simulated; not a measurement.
{"formula": "K3Mg2SbO6", "space_group": "C2/m", "property": "spin–orbit splittings at the band edges", "method": {"name": "r²SCAN with spin–orbit coupling", "program": "dft", "known_error": "In our tests on 11 semiconductors with no atom heavier than tellurium, r²SCAN's split-off energies were typically 5% under the measured ones (in Carrier and Wei, arXiv:cond-mat/0403409), while its gaps are usually too narrow, and its spin splittings have had only one test against measurement (Sakano et al., arXiv:1205.3005)."}, "notes": ["The bands, and so the gap, were made self-consistent with spin–orbit coupling, with no atom moved.", "The crystal has an inversion, which with time reversal keeps every level twofold, so no band's spins are split.", "Coordinates of k are in the reciprocal axes of the conventional cell.", "The remaining notes are on the crystal's structure and ground state.", "The gap in r²SCAN is typically 20 to 30% too narrow, by our tests."], "values": {"r²SCAN_gap_without_the_coupling_eV": 4.0, "r²SCAN_gap_with_the_coupling_eV": 4.0, "valence_top_at": "near k = (0.1, 1, 0.4)", "conduction_bottom_at": "Γ", "valence_spin_splitting_meV": 0, "valence_spin_splitting_coefficient_α_eV_Å": 0, "conduction_spin_splitting_meV": 0, "conduction_spin_splitting_coefficient_α_eV_Å": 0}, "structure": {"cell": {"a": 5.453, "b": 9.455, "c": 6.324, "beta": 106.63}, "sites": [["K", "2a", 0, 0, 0], ["K", "4g", 0, 0.3264, 0], ["Mg", "4h", 0, 0.1664, 0.5], ["Sb", "2d", 0, 0.5, 0.5], ["O", "4i", 0.2457, 0, 0.679], ["O", "8j", 0.2165, 0.3429, 0.6762]], "relaxed_in": "r²SCAN", "starting_structure": "a calculated one from the Alexandria database"}, "ground_state": {"method": "r²SCAN", "program": "dft", "energy_above_hull_meV_per_atom": 17, "magnetic_order": "none"}, "notes_on_the_results": {"notes": ["Without the coupling, neither edge is a threefold level that lies clear of the other bands, so no split-off energy is given."]}, "run_times": {"this_property": ["r²SCAN+SOC single point with band energies (12 atoms, 80 k-points, with a search for the band edges over many further k-points): 7 s on 16 vCPUs (AMD EPYC)."]}}